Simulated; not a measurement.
{"formula": "TiSiTe3", "space_group": "R-3", "property": "altermagnetism and spin splitting", "method": {"name": "r²SCAN+rVV10", "program": "dft", "known_error": "Its classing of a given order agreed with a second analysis for all 137 antiferromagnets in our tests, so it is as sure as the calculated order and structure."}, "notes": ["These values belong to the calculated collinear order, which may well not be the real one, and another order would have others.", "The values leave out spin–orbit coupling.", "The remaining notes are on the crystal's structure and ground state.", "Without a U, the gap in r²SCAN+rVV10 of a compound with moments on an open d shell can be several times too narrow.", "r²SCAN+rVV10 can choose the wrong magnetic order, or give one to a crystal that really has none."], "caution": "The crystal's structure or ground state is in some doubt; see the notes after the results.", "values": {"is_altermagnet": false, "largest_spin_moment_within_a_sphere_μB": 0.82}, "structure": {"cell": {"a": 6.86, "c": 21.079}, "sites": [["Ti", "6c", 0, 0, 0.1662], ["Si", "6c", 0, 0, 0.4458], ["Te", "18f", 0.0011, 0.3542, 0.4147]], "relaxed_in": "r²SCAN+rVV10", "starting_structure": "a calculated one from the Alexandria database"}, "ground_state": {"method": "r²SCAN+rVV10", "program": "dft", "energy_above_hull_meV_per_atom": 31, "magnetic_order": "antiferromagnetic", "kind_of_order_is_decided_in_this_method": false}, "notes_on_the_results": {"notes": ["In the calculated order, spins are opposed in 1/3 of the Ti–Ti pairs at 3.96 Å. The real crystal's pattern can be another.", "It isn't an altermagnet, since a translation takes one spin's atoms to the other's, which makes the two spins' bands the same at every k-point. None of the orders that were searched is one.", "The remaining notes are on the crystal's structure and ground state.", "The magnetic order is undecided, since the states that were compared may fill their orbitals differently.", "In its magnetic order, a distortion strains the crystal by up to 0.7% and shifts atoms by up to 0.06 Å, which is averaged out in the structure that is given."]}}